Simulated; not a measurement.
{"formula": "Ba2BeNpS5", "space_group": "Cmc2_1", "property": "band gap", "method": {"name": "HSE06, without phonons or spin–orbit coupling", "program": "dft", "known_error": "We have no test on such magnets, and in our tests on four magnetic dioxides of actinides HSE06 missed the measured gap by 0.3 eV on average."}, "notes": ["Whether the gap is direct is judged in the zone of the magnetic cell, which is twice as large as the crystal's primitive cell and folds its bands.", "Spin–orbit coupling, which is left out, splits a partly filled f shell, and may change this gap markedly.", "The remaining notes are on the crystal's structure and ground state.", "A partly filled 5f shell has several states in r²SCAN, and a calculation can end in one that is up to 0.1 eV per atom above the lowest, with another gap and another ranking of the magnetic orders.", "The ground state's moments on neptunium are the spins alone, without the orbital moments that spin–orbit coupling brings. The real moments on neptunium, and their order, may be quite different, or they may vanish.", "r²SCAN puts the filled 5f levels of neptunium too high and the empty ones too low, so the real gap may be much wider than r²SCAN's.", "r²SCAN+rVV10 can choose the wrong magnetic order, or give one to a crystal that really has none."], "caution": "The crystal's structure or ground state is in some doubt; see the notes after the results.", "structure": {"cell": {"a": 4.067, "b": 17.366, "c": 12.924}, "sites": [["Ba", "4a", 0, 0.1152, 0], ["Ba", "4a", 0, 0.1234, 0.3526], ["Be", "4a", 0, 0.4419, 0.2763], ["Np", "4a", 0, 0.1901, 0.6643], ["S", "4a", 0, 0.0383, 0.6903], ["S", "4a", 0, 0.3028, 0.0247], ["S", "4a", 0, 0.3185, 0.3083], ["S", "4a", 0, 0.34, 0.6748], ["S", "4a", 0, 0.5001, 0.4115]], "relaxed_in": "r²SCAN+rVV10", "starting_structure": "a calculated one from the Alexandria database"}, "values": {"band_gap_eV": 2.56, "gap_type": "indirect", "least_direct_gap_eV": 2.62, "band_gap_with_spin_orbit_eV": null}, "ground_state": {"method": "r²SCAN+rVV10", "program": "dft", "energy_above_hull_meV_per_atom": 43, "band_gap_eV": 1.42, "band_gap_with_spin_orbit_eV": 1.19, "magnetic_order": "antiferromagnetic"}, "notes_on_the_results": {"notes": ["HSE06 with spin–orbit coupling isn't set up here for magnets. The change that the coupling makes in r²SCAN+rVV10 would leave a gap of 2.34 eV, but what it does to this partly filled shell there needn't hold in HSE06.", "The remaining notes are on the crystal's structure and ground state.", "The ground state's band edges weren't searched for again with spin–orbit coupling, so its gap with that may be too wide."]}, "run_times": {"this_property": ["HSE06 single point with band energies, 2 runs (36 atoms, 8 k-points, bands at 7 k-points, spin-polarised): 18 to 38 min each on 32 vCPUs (Intel Xeon).", "PBEsol+U single point, 2 runs (36 atoms, 4 k-points, spin-polarised): 53 s to 9.0 min each on 4 vCPUs (Intel Xeon).", "PBEsol+U search for the lowest filling of the orbitals (36 atoms, 4 k-points, spin-polarised, light settings): 16 min on 4 vCPUs (Intel Xeon).", "Together these used 32 vCPU-hours."]}}